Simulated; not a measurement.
{"formula": "CsNa2Cl3·2H2O", "space_group": "C2/c", "property": "elastic stiffness", "method": {"name": "r²SCAN, from the stresses under strains of about 1% with the atoms relaxed, at 0 K", "program": "dft", "known_error": "In our tests of r²SCAN on semiconductors and insulators without moments, the bulk modulus was typically 6% from the measured one (167 crystals), and the shear modulus 4%, mostly too high (57)."}, "notes": ["The constants are the independent ones, in Voigt's notation, with x along a and y in the plane of a and b.", "The first three moduli are a polycrystal's, as Hill's means of Reuss's and Voigt's bounds, and they give the sound speeds and the Debye temperature. The hydrostatic bulk modulus is a single crystal's, in the limit of zero pressure. The minimum conductivity is Cahill's estimate of what vibrations alone would carry in the same solid fully disordered, at high temperature, and isn't the crystal's.", "An elastically stable crystal can still have unstable vibrations.", "The remaining notes are on the crystal's structure and ground state.", "The gap in r²SCAN is typically 20 to 30% too narrow, by our tests."], "structure": {"cell": {"a": 17.054, "b": 5.806, "c": 10.627, "beta": 127.33}, "sites": [["Cs", "4c", 0.25, 0.25, 0], ["Na", "4a", 0, 0, 0], ["Na", "4e", 0, 0.335, 0.25], ["O", "8f", 0.1071, 0.2962, 0.1811], ["H", "8f", 0.1133, 0.4348, 0.1353], ["H", "8f", 0.1755, 0.251, 0.261], ["Cl", "4e", 0, 0.8199, 0.25], ["Cl", "8f", 0.1584, 0.2677, 0.5736]], "relaxed_in": "r²SCAN", "starting_structure": "a measured one from the Crystallography Open Database"}, "values": {"bulk_modulus_GPa": 21.2, "shear_modulus_GPa": 10.7, "young_modulus_GPa": 27.4, "poisson_ratio": 0.28, "elastically_stable": true, "elastic_constants_GPa": {"C11": 39.2, "C12": 16.3, "C13": 17.3, "C22": 33.8, "C23": 13.0, "C33": 30.4, "C44": 10.4, "C55": 13.5, "C66": 12.8, "C15": 6.5, "C25": -0.7, "C35": 4.8, "C46": -1.2}, "density_g_per_cm3": 2.55, "hydrostatic_bulk_modulus_GPa": 20.6, "bulk_modulus_bounds_GPa": [20.6, 21.8], "shear_modulus_bounds_GPa": [10.2, 11.1], "universal_anisotropy_index": 0.49, "bulk_over_shear_modulus": 1.98, "young_moduli_along_x_y_z_GPa": [24.8, 24.3, 20.9], "linear_compressibilities_along_x_y_z_per_TPa": [11.6, 15.4, 21.7], "longitudinal_sound_speed_km_per_s": 3.73, "transverse_sound_speed_km_per_s": 2.05, "mean_sound_speed_km_per_s": 2.28, "debye_temperature_K": 262, "minimum_lattice_thermal_conductivity_W_per_m_K": 0.65}, "ground_state": {"method": "r²SCAN", "program": "dft", "energy_above_hull_meV_per_atom": 0, "magnetic_order": "none"}, "run_times": {"this_property": ["r²SCAN relaxation in a fixed cell for the elastic constants, 9 runs (24 atoms, 45 k-points): from 11 s to 25 s (both of those: 4 steps) on 16 vCPUs (AMD EPYC), summing to 2.5 min."]}}